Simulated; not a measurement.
{"formula": "C10H13BrO2", "space_group": "P2_1", "property": "relaxed structure and formation energy", "method": {"name": "r²SCAN+rVV10", "program": "dft", "known_error": "On molecular and organic crystals with hydrogen in our tests, none with a Hubbard U, it put 14 formation energies 0.1 eV per atom below their measured enthalpies, and made volumes 5% too small, on average. Its competing phases and elements may have used any of our builds. Put on one zero, their energies agreed within 0.13 meV per atom in nine of ten, but about one magnetic run in fifty ended in another state."}, "notes": ["The hull is built from a list of measured and predicted phases of these elements, in the same method. Most of those were relaxed by a learned potential and then loosely by DFT, which in a few left the potential's cell as it was.", "The formation energy leaves out zero-point energy, which matters with so much hydrogen.", "The cohesive energy is relative to free atoms, and not to free molecules.", "An organic compound can lie far above the hull and still keep, since its bonds change only over high barriers.", "The groups are judged by their atoms' distances, and leave out bonds to metals.", "A label such as C1 counts that element's sites, in the structure's order.", "The formation energy is relative to graphite, H₂ molecules, O₂ molecules and solid Br₂.", "Our list of phases has no other structure of this formula, so none was compared.", "In a crystal of molecules, the gap in r²SCAN+rVV10 was typically 35 to 45% narrower than by G₀W₀ in our tests."], "values": {"formation_energy_eV_per_atom": -0.192, "energy_above_hull_meV_per_atom": 193, "cohesive_energy_eV_per_atom": 4.6, "band_gap_eV": 3.17, "gap_is_direct": false, "least_direct_gap_eV": 3.21, "density_g_per_cm3": 1.74, "volume_Å3_per_atom": 8.99, "magnetic_order": "none", "covalent_groups_of_non_metals_per_formula_unit": {"C10H13BrO2": 1}, "dimensions_of_bonding": 0, "is_polar": true, "nearest_neighbours_Å": {"C–H": 1.09, "C–O": 1.23, "C–C": 1.35, "C–Br": 1.97}, "neighbours": {"C1": "1 H at 1.09 Å and 3 C (2 at 1.53 and 1 at 1.56 Å)", "C2": "3 H at 1.09 Å and 1 C at 1.51 Å", "C3": "1 H at 1.09 Å, 1 O at 1.44 Å and 2 C at 1.51 and 1.52 Å", "C4 and C6": "2 H at 1.09 to 1.10 Å (105 to 109° apart) and 2 C at 1.49 to 1.53 Å (C–C–C 98 to 112°)", "C5": "1 O at 1.47 Å and 3 C (1 at 1.51, 1 at 1.52 and 1 at 1.56 Å)", "C7": "3 C (1 at 1.35, 1 at 1.45 and 1 at 1.51 Å)", "C8": "1 H at 1.09 Å and 2 C at 1.35 and 1.49 Å (C–C–C 122°)", "C9": "2 H at 1.09 Å (110° apart), 1 C at 1.52 Å and 1 Br at 1.97 Å (C–C–Br 113°)", "C10": "1 H at 1.11 Å, 1 O at 1.23 Å and 1 C at 1.45 Å (O–C–C 124°)", "H1, H2, H3, H4, H5, H6, H7, H8, H9, H10, H11, H12 and H13": "1 C at 1.09 to 1.11 Å", "O1": "2 C at 1.44 and 1.47 Å (107° apart)", "O2": "1 C at 1.23 Å", "Br": "1 C at 1.97 Å"}, "lowest_mixture_of_other_formulas": [{"formula": "CH4", "space_group": "I-43m", "share_of_atoms": 0.385, "formation_energy_eV_per_atom": -0.258, "structure_is_from": "the Materials Project"}, {"formula": "C", "share_of_atoms": 0.308}, {"formula": "(H3O)Br·2H2O", "space_group": "Cc", "share_of_atoms": 0.211, "formation_energy_eV_per_atom": -0.978, "structure_is_from": "the Materials Project"}, {"formula": "(H3O)Br", "space_group": "R3m", "share_of_atoms": 0.096, "formation_energy_eV_per_atom": -0.827, "structure_is_from": "the Materials Project"}], "energy_above_that_mixture_meV_per_atom": 193}, "structure": {"cell": {"a": 6.093, "b": 7.864, "c": 9.771, "beta": 92.62}, "sites": [["C", "2a", -0.002, 0, 0.2853], ["C", "2a", 0.0226, 0.3175, 0.3366], ["C", "2a", 0.0741, 0.0523, 0.0597], ["C", "2a", 0.1201, 0.5031, 0.8567], ["C", "2a", 0.1394, 0.1647, 0.28], ["C", "2a", 0.1308, 0.8347, 0.2948], ["C", "2a", 0.2401, 0.91, 0.0616], ["C", "2a", 0.2615, 0.8073, 0.1719], ["C", "2a", 0.3745, 0.1527, 0.3397], ["C", "2a", 0.3913, 0.8922, 0.9521], ["H", "2a", 0.0147, 0.3084, 0.4475], ["H", "2a", 0.0336, 0.0942, 0.9553], ["H", "2a", 0.0182, 0.7268, 0.3067], ["H", "2a", 0.1136, 0.5075, 0.6305], ["H", "2a", 0.1123, 0.4331, 0.3121], ["H", "2a", 0.1437, 0.828, 0.708], ["H", "2a", 0.1925, 0.3805, 0.8857], ["H", "2a", 0.2467, 0.6012, 0.8652], ["H", "2a", 0.2414, 0.8302, 0.3863], ["H", "2a", 0.3811, 0.7044, 0.1737], ["H", "2a", 0.4595, 0.2727, 0.3248], ["H", "2a", 0.4652, 0.0481, 0.2966], ["H", "2a", 0.508, 0.7846, 0.9622], ["O", "2a", 0.1649, 0.1964, 0.1338], ["O", "2a", 0.3984, -0.0106, 0.8544], ["Br", "2a", 0.3894, 0.1127, 0.539]], "relaxed_in": "r²SCAN+rVV10", "before_relaxation": {"source": "a measured one from the Crystallography Open Database", "space_group": "P2_1", "cell": {"a": 6.231, "b": 8.084, "c": 10.071, "beta": 92.45}, "sites": [["C", "2a", 0.013, 0, 0.2849], ["C", "2a", 0.0182, 0.3073, 0.338], ["C", "2a", 0.0847, 0.0599, 0.0673], ["C", "2a", 0.1038, 0.5068, 0.8521], ["C", "2a", 0.1432, 0.1627, 0.2838], ["C", "2a", 0.147, 0.8423, 0.2901], ["C", "2a", 0.2482, 0.9223, 0.0639], ["C", "2a", 0.2724, 0.8215, 0.1679], ["C", "2a", 0.3715, 0.1565, 0.3448], ["C", "2a", 0.3876, 0.9062, 0.9515], ["H", "2a", 0.0081, 0.2952, 0.4324], ["H", "2a", 0.0372, 0.0941, 0.9774], ["H", "2a", 0.053, 0.7477, 0.2994], ["H", "2a", 0.0897, 0.5011, 0.6441], ["H", "2a", 0.091, 0.4088, 0.3193], ["H", "2a", 0.1235, 0.8094, 0.7034], ["H", "2a", 0.1598, 0.3996, 0.8796], ["H", "2a", 0.2186, 0.5879, 0.8554], ["H", "2a", 0.2453, 0.8457, 0.3674], ["H", "2a", 0.3707, 0.7352, 0.1644], ["H", "2a", 0.443, 0.2605, 0.3278], ["H", "2a", 0.4505, 0.0692, 0.3024], ["H", "2a", 0.4839, 0.8183, 0.9519], ["O", "2a", 0.1747, 0.1974, 0.1428], ["O", "2a", 0.3852, 0, 0.8584], ["Br", "2a", 0.3763, 0.1166, 0.537]]}}, "measured": ["Measured at 298 K: a = 6.231 Å, b = 8.084 Å, c = 10.071 Å and β = 92.45° (Journal of the American Chemical Society, 2009; COD 4104584). The relaxed volume is 7.7% smaller. In the measured cell, the relaxed fractional coordinates put every atom but H within 0.13 Å of its measured place, and every H within 0.30 Å. A measured place of H is often rough, above all where it was found with X-rays, which hardly see H and put it too near the atom that it is bonded to."], "notes_on_the_results": {"notes": ["DFT reaches this structure both by itself and after a learned potential has taken the relaxation's first steps. No distortion of lower symmetry was looked for, except any that an order of spins or orbitals brings, so the crystal may be unstable against one.", "Its volume ends 8% smaller than in the measured structure from which it began. The calculation leaves out thermal and zero-point expansion.", "The strongest bonds, judged by their lengths, form separate C₁₀H₁₃O₂Br groups, and the shortest contact between those is H–O at 2.18 Å. Between atoms other than H it is O–Br at 3.23 Å.", "No moments survive from a start with parallel spins.", "The band gap is indirect, from the zone-boundary point k = (0.5, 0, 0) to the zone-boundary point k = (0, 0, 0.5). The least direct gap lies at a point near k = (0.38, 0, 0.23). Here k is in the reciprocal axes of the conventional cell."]}, "run_times": {"relaxation_and_ground_state": ["The learned potential PET-MAD, first guess at the structure, which DFT may not use (52 atoms): 44 s on 4 vCPUs (AMD EPYC).", "r²SCAN+rVV10 single point, 2 runs (52 atoms, 24 k-points, spin-polarised): 16 to 18 s each on 16 vCPUs (AMD EPYC).", "r²SCAN+rVV10 relaxation, 4 runs (52 atoms): from 13 s (24 k-points, 2 steps) to 39 s (24 k-points, 15 steps) on 16 vCPUs (AMD EPYC), summing to 99 s.", "r²SCAN+rVV10 single point with band energies, 3 runs (52 atoms, 24 k-points): from 14 s (bands at 10 k-points) to 31 s (bands at 74 k-points) on 16 vCPUs (AMD EPYC), summing to 66 s.", "Together these used 56 vCPU-minutes."]}}